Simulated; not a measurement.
{"formula": "CoMn2S4", "space_group": "C2/m", "property": "Bader charges", "method": {"name": "r²SCAN, with Bader's analysis of the density", "program": "our DFT code", "known_error": "In our tests on over 100 crystals, our DFT code's and VASP's mean charges of an element differed by 0.01 e in the median, and by about 0.3 e at most, in perchlorates, where our DFT code's match a calculation with all the electrons."}, "notes": ["Sites are numbered by element in the order of the structure's list, and are given only where an element's atoms differ by 0.05 e or more.", "A Bader charge is not an oxidation state: in a salt it's usually smaller, and in an alloy it also counts how the atoms share the space.", "Our own script averages the atoms' charges, and gives any maximum of the density on a bond between two like atoms of a non-metal or metalloid to those atoms.", "Electrons between the atoms, as in an electride, count as an atom's unless the density has a maximum there.", "The remaining notes are on the crystal's structure and ground state.", "Without a U, r²SCAN can turn an insulating sulfide or selenide with moments into a metal, as r²SCAN did GaV₄S₈ in our tests, though most such metals had no gap in HSE06 either.", "r²SCAN can give a metal moments that are too large, or that the real one lacks, and can choose the wrong order."], "caution": "The crystal's structure or ground state is in some doubt; see the notes after the results.", "values": {"mean_charges_e": {"Co": 0.91, "Mn": 1.31, "S": -0.88}, "charges_of_unlike_sites_e": {"S1": -0.84, "S2": -0.93}, "mean_basin_volumes_Å3": {"Co": 10.2, "Mn": 9.8, "S": 21.4}}, "structure": {"cell": {"a": 12.476, "b": 3.492, "c": 5.97, "beta": 117.71}, "sites": [["Co", "2a", 0, 0, 0], ["Mn", "4i", 0.2637, 0, 0.2789], ["S", "4i", 0.1191, 0, 0.4411], ["S", "4i", 0.3689, 0, 0.0264]], "relaxed_in": "r²SCAN", "starting_structure": "a calculated one from the Alexandria database"}, "ground_state": {"method": "r²SCAN", "program": "our DFT code", "energy_above_hull_meV_per_atom": 89, "magnetic_order": "ferrimagnetic"}, "notes_on_the_results": {"notes": ["The remaining notes are on the crystal's structure and ground state.", "Another structure of this formula, one from Alexandria in space group Fd-3m, lies 85 meV per atom below the crystal."]}, "run_times": {"this_property": ["Our DFT code, r²SCAN single point with Bader charges (7 atoms, 960 k-points, spin-polarised): 1.8 min on 16 vCPUs (Intel Xeon)."]}}